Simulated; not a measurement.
{"formula": "NiPdCu4", "space_group": "P4/mmm", "property": "optical response and colour of a metal", "method": {"name": "r²SCAN", "program": "dft", "known_error": "In our tests on 21 metals, its reflectance near 633 nm missed the measured one by 4 percentage points in the median, but by 19 to 28 in copper, TiN and AuAl₂, and in an earlier test by 38 in VN."}, "notes": ["The spectrum is that of independent particles, without local fields or spin–orbit coupling. The free electrons' damping isn't calculated, but taken as 0.1 eV. The transitions between bands are smeared by 0.1 eV, and their lifetimes, which would smooth peaks and dips, are left out.", "A reflectance is a flat surface's at normal incidence, and the colour is that of its mirror reflection in daylight. They and ε are means over polarisations. The film is free-standing and has that mean ε, and the sunlight is AM1.5G. The sphere is far smaller than the wavelength, and a value for a range is a mean over photon energy.", "r²SCAN puts the filled d bands of Cu too high, so any transitions from them begin too low, in a true metal by some tenths of an eV.", "The lowest plasmon is taken as the first energy at which ε₁ rises through zero with an ε₂ under 2, or under 5 if that zero is sharp."], "structure": {"cell": {"a": 2.843, "c": 8.797}, "sites": [["Ni", "1a", 0, 0, 0], ["Pd", "1d", 0.5, 0.5, 0.5], ["Cu", "2g", 0, 0, 0.3137], ["Cu", "2h", 0.5, 0.5, 0.1551]], "relaxed_in": "r²SCAN", "starting_structure": "a calculated one from the Alexandria database"}, "values": {"unscreened_plasma_energy_of_free_electrons_eV": 5.94, "polarisation_of_plasmon_and_onset": "none, as they are those of the mean ε", "lowest_plasmon_eV": null, "interband_onset_eV": null, "reflectance_percent": {"450 nm": 59, "550 nm": 64, "633 nm": 66, "650 nm": 67}, "permittivity_at_633_nm": {"ε1": -11, "ε2": 19}, "interband_ε2": {"0.5 eV": 40, "0.75 eV": 39, "1 eV": 33, "1.25 eV": 30, "1.5 eV": 26, "2 eV": 18, "3 eV": 9.3, "5 eV": 6.0}, "plasmonic_quality_−ε1/ε2_at_633_nm": 0.59, "colour_CIELAB": {"L*": 84, "a*": 0, "b*": 4, "C*": 4}, "sunlight_absorbed_by_an_opaque_piece_percent": 32, "daylight_through_a_10_nm_film_percent": 26, "width_of_hyperbolic_range_eV": 0.0, "absorption_of_a_small_sphere_in_water_um2_per_um3": {"400 to 700 nm": 19, "700 to 1350 nm": 4.3}, "mean_interband_ε2_from_800_to_2500_nm": 34}, "ground_state": {"method": "r²SCAN", "program": "dft", "energy_above_hull_meV_per_atom": 60, "magnetic_order": "none"}, "notes_on_the_results": {"notes": ["The free electrons' plasma energy is 5.94 eV (6.0 across c and 5.9 along c). The mean ε₁ first rises through zero at 4.71 eV, but with an ε₂ of 4.9 that is too damped to count as a plasmon. With such a loss a zero counts only if its width is under a fifth of its energy, and this one's width is 2.95 eV. The mean ε has no plasmon up to 24 eV.", "Up to 8 eV, the mean ε₂ of the transitions between bands has a local peak of 6.9 at 5.3 eV. It is already over 1 at 0.3 eV, the lowest energy that is looked at, so no onset is given.", "At 633 nm, depending on the polarisation, it reflects 65% across c and 69% along c, a contrast of 4 points.", "Between 0.5 and 5 eV, a small sphere of it in water absorbs with its most prominent peak at 4.27 eV, where its cross-section for each volume is 82 μm² per μm³ and ε is −1.8 + 4.9i for the polarisation that absorbs most. The sphere's plasmon needs ε₁ near −3.5 and a small ε₂.", "From 4.99 eV to 5.27 eV, ε₁ is negative for one polarisation and positive for another, and that is the widest of several such stretches. But to count as hyperbolic it has to be larger in size than ε₂ in both, and no such range is 0.05 eV wide. Within that stretch it comes nearest at 5.14 eV, where ε is 1.1 + 6.4i across c and −1.2 + 7.0i along c."]}, "run_times": {"this_property": ["r²SCAN single point with independent-particle optics (6 atoms, 864 k-points, 432-point k-mesh for the optics, 92 bands, k·p interpolation between the k-points): 77 s on 4 vCPUs (AMD EPYC)."]}}